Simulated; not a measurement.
{"formula": "CoSc2O4", "space_group": "Fd-3m", "property": "effective masses", "method": {"name": "r²SCAN+U without spin–orbit coupling or phonons, as the bare bands' conductivity masses, averaged over each edge's carriers at 300 K", "program": "The DFT code and BoltzTraP2 26.3.1"}, "notes": ["The distance to the next band is the least at one k-point, among the states within 0.1 eV of the edge.", "The masses are averaged over magnetic domains.", "The moments are held in their order, which a real crystal may have lost at 300 K. Another order, even of nearly the same energy, can halve or double a heavy mass.", "These masses can depend strongly on the U, and with the same U two codes differed by a quarter in one of our tests. Real carriers in such a crystal may hop as small polarons, which are left out.", "The remaining notes are on the crystal's structure and ground state.", "In our tests on oxides, the gap in r²SCAN with a U missed measured ones by 0.5 eV on average, and was about as often too wide as too narrow.", "r²SCAN+U can choose the wrong magnetic order, or give one to a crystal that really has none."], "caution": "Some of these results are doubtful; see the notes after them.", "structure": {"origin_choice": 2, "cell": {"a": 8.747}, "sites": [["Co", "8a", 0.125, 0.125, 0.125], ["Sc", "16d", 0.5, 0.5, 0.5], ["O", "32e", 0.2592, 0.2592, 0.2592]], "relaxed_in": "r²SCAN+U (U = 2.3 eV on Co)", "starting_structure": "a calculated one from the Open Quantum Materials Database"}, "values": {"electron_mass_mₑ": 5.6, "electron_density_of_states_mass_mₑ": 12, "effective_density_of_conduction_states_at_300_K_per_cm3": 9.9e+20, "distance_to_the_next_conduction_band_of_its_spin_eV": 0.0, "hole_mass_mₑ": 3.2, "hole_density_of_states_mass_mₑ": 5.4, "effective_density_of_valence_states_at_300_K_per_cm3": 3.2e+20, "distance_to_the_next_valence_band_of_its_spin_eV": 0.0}, "ground_state": {"method": "r²SCAN+U", "program": "dft", "energy_above_hull_meV_per_atom": 35, "magnetic_order": "antiferromagnetic"}, "notes_on_the_results": {"notes": ["The magnetic cell is twice as large as the crystal's primitive cell. That folds the bands, so the next band can be the same one, brought from another wavevector."], "on_the_method": {"known_error": "We have no test on magnets or on bands as narrow as its electrons' and holes', whose masses depend strongly on the functional and the U, and whose real carriers often hop as small polarons."}}, "run_times": {"this_property": ["r²SCAN+U single point with band energies, 6 runs (28 atoms, 108 k-points, spin-polarised): from 29 s (bands at 56 k-points) to 1.9 min (bands at 320 k-points) on 16 vCPUs (AMD EPYC), summing to 6.6 min.", "BoltzTraP2, band interpolation and Boltzmann transport (28 atoms, 24 bands, 528 irreducible k-points): 20 s on 4 vCPUs (AMD EPYC).", "Together these used 1.8 vCPU-hours."]}}